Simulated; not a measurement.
{"property": "core-level binding energies and their shifts (XPS)", "surface": "α-cristobalite SiO₂(101) with 4.9 single silanols per nm²", "species": "What this step leaves on the surface.", "step": "Oxidant's insertion, on α-cristobalite SiO₂(101) with 4.9 single silanols per nm²: first LaCp₃ binds at O–H and loses Cp as CpH; and in this step O₃ adds across a C–C bond of the grafted group's Cp", "equation": "O–La(C₅H₅)₂* + O₃ → O–La(C₅H₅)(C₅H₅O₃)*", "notation": "A star marks what is bound to the surface. The atoms before a grafted atom count the surface's hydrogens that its ligands have taken, and it may be bonded to more. Cp is cyclopentadienyl.", "molecules": ["LaCp₃, tris(cyclopentadienyl)lanthanum", "O₃, ozone"], "structure_from": "r²SCAN+rVV10 in our DFT code relaxed it, after a search with a learned potential. In that functional the step's energy is -1.07 eV, where a negative one is downhill. That doesn't show that the step occurs, and the product may have lower forms.", "series": ["Core levels after a step on α-cristobalite SiO₂(101) with 4.9 single silanols per nm²: first M(C₅H₅)₃ binds at O–H and loses Cp as CpH; and in this step O₃ adds across a C–C bond of the grafted group's Cp, changing the central atom M", "Core levels after a step on α-cristobalite SiO₂(101) with 4.9 single silanols per nm²: first LaL₃ binds at O–H and loses L as HL; and in this step O₃ adds across a C–C bond of the grafted group's L, changing the ligand L"], "slab": "The slab was cut from the bulk crystal, with two sheets of tetrahedra. Its lowest layers are held at the bulk's places, and their cut bonds are capped with H. Its top was annealed with the learned potential PET-MAD-S 1.6, and r²SCAN+rVV10 then chose among several forms. Here its cell has 67 O, 32 Si, 25 H, La and 10 C in all, on 1.63 nm², which makes 0.61 of the added species per nm².", "definition": "A binding energy is the energy that takes one electron out of that atom's core shell, with the other electrons relaxed and the nuclei held, as in the main line of an X-ray photoelectron spectrum (XPS). It counts from the clean face's vacuum level, with the substrate's own lines held where they are on the clean face, as spectra are aligned in practice. A measured spectrum counts from the sample's Fermi level, and so lies several eV lower, so it's the distances between the lines here, the substrate's included, that compare with one. A shift is this line less the other, so that a positive one is a higher binding energy. Its initial-state part is the change in the depth of the shell's Kohn–Sham level without a hole, and its final-state part is the rest, which is negative where the hole is better screened. Satellites, multiplets and vibrations are left out.", "method": "Plane-wave PAW DFT in VASP 6.6.1, in r²SCAN, HSE06 and PBEsol, all on that one structure, with a cutoff of 450 eV, real-space projectors, Gaussian smearing of 0.05 eV, the Γ point, and the Coulomb kernel cut off across the vacuum. The PAW files are O, Si_GW, H, La and C. Each energy is the difference of two self-consistent total energies, with and without the hole (ΔSCF). The hole is spherical and has no spin, and the rest of the core is frozen. The runs have no spin. The electron leaves the slab. Our own classical correction turns the thin slab, with a hole in every cell, into a thick solid with one hole. It treats the hole as a charge in a layered dielectric (after Komsa and Pasquarello, Phys. Rev. Lett. 110, 095505, 2013), whose permittivity is the slab's own answer to a field in r²SCAN. With a hole the bands' fillings are held, with few or no empty bands, so VASP's warnings of too few bands and of their order are expected. The energy is minimised until a step gains under 3 meV, or for at most 16 steps (twice, if those still gain over 30), in PBEsol from the ground state's orbitals, and then in each other functional from the last one's. That aims at the state which grows out of the ground state, though where the hole pulls an empty level down, electrons can drift into it. Charges are Bader's, from critic2, and count the hole's own. They're only a rough guide to a shift, since a hole makes its atom's basin swell, and the border between two atoms of one element moves easily. So a species' gain of Bader electrons overstates what the hole draws from the slab, most of all where its atom is bonded to the surface. A bond here is a distance within about 0.4 Å of the sum of two covalent radii.", "scale": "The calculation gives only differences, so each functional is made to match one measured line of each element, which no shift depends on: O 1s at 539.9 eV in H2O gas (as given by Ozaki et al., 2016); C 1s at 290.84 eV in CH4 gas (as given by Wang and Chong, 2025); Si 2p3/2 at 107.1 eV in SiH4 gas (our estimate from the 107.3 eV that Ozaki et al., 2016 give for Si 2p, which we take for the doublet's centre).", "known_errors": "Our lab check was on OH, water and small molecules on oxides, half of them on TiO₂. r²SCAN missed 14 measured shifts between two lines of one element in one sample by 0.30 eV on average, or 11% of their mean size (HSE06 by 0.31 eV and PBEsol by 0.29 eV), and by 1.1 at most, and had the right sign in 14 of the 14 of 0.2 eV or more. It missed 4 distances between lines of unlike elements by 0.34 eV on average, or 0.16% (HSE06 by 0.26 eV and PBEsol by 0.53 eV), and by 0.5 at most. That met our own marks. It had no case like this one, with such a species on this sort of substrate, so these values' errors may be larger. On the molecules by which we chose the PAW files, r²SCAN's shifts differed on average from those of all-electron PySCF, whose whole core relaxes, by 0.03 eV for O (2%; 8 molecules; 0.05 eV in the final-state part alone), 0.05 eV for C (1%; 10 molecules; 0.03 eV in the final-state part alone) and 0.18 eV for Si (7%; 6 molecules; 0.11 eV in the final-state part alone). In tests on a few insulators and semiconductors, a line moved by 0.03 eV on average and 0.16 at most with the holes twice as far apart, at the same coverage (21 holes, in PBEsol); by 0.03 eV on average and 0.10 at most with a thicker slab (9 holes, in PBEsol); by 0.01 eV on average and 0.08 at most with a finer k-mesh (15 holes, in PBEsol); by 0.03 eV on average and 0.13 at most with a cutoff of 600 eV and exact projectors (9 holes, in r²SCAN). Between our thin slabs of one compound, the distance of the substrate's own lines from each other varies by up to about 0.4 eV (0.7 in SrTiO₃). No shift of a surface species from a free molecule was checked against measurements, and such a one also has the error of the face's vacuum level. The lines are for this coverage, and include the field of the species in the other cells. In three PBEsol tests outside metals, a quarter of the coverage moved a line by 0.14 to 0.37 eV, or 14 to 27% of the species' change to the vacuum level. A line also depends on its structure: bonds 0.02 Å shorter moved one molecule's Hf 4f by 0.22 eV.", "doubts_on_the_structure": ["Each line's atom is described by its bonds in the structure that was used."], "not_calculated": "La's line, which charge transfer splits in two.", "substrate": {"about": "Its own lines are of a hole on one atom near the clean slab's middle, which is only 4 Å under its outermost atoms, moved by their initial-state shifts to the mean of that element's atoms there.", "binding_energy_eV": {"Si 2p3/2": {"r²SCAN": 108.64, "HSE06": 108.69, "PBEsol": 108.4}, "O 1s": {"r²SCAN": 537.97, "HSE06": 537.95, "PBEsol": 537.94}}, "electronic_permittivity_in_the_slab's_middle_in_r²SCAN": 2.2, "change_of_the_vacuum_level_from_the_clean_face's_in_r²SCAN_eV": 0.15}, "lines": [{"line": "O 1s", "atom": "O1", "which_is": "O in C10H10LaO3, bonded to O and C", "atoms_like_it_with_itself": 2, "bond_lengths_ang": {"O": [1.43], "C": [1.45]}, "height_over_the_clean_face's_outermost_heavy_atom_ang": 1.8, "doubt": "Its energy was slow to settle, probably as electrons drifted into a level that the hole pulls down. So every functional's value may include some or all of that transfer, and a measured line may be split, or lie higher. ", "binding_energy_eV": {"r²SCAN": 538.47, "HSE06": 538.6, "PBEsol": 538.54}, "shifts": [{"from": "the substrate's own line", "eV": {"r²SCAN": 0.5, "HSE06": 0.65, "PBEsol": 0.6}, "initial-state_part_in_r²SCAN_eV": 1.1, "final-state_part_in_r²SCAN_eV": -0.6}, {"from": "free O3's O bonded to O", "eV": {"r²SCAN": -3.28, "HSE06": -3.15, "PBEsol": -3.23}, "initial-state_part_in_r²SCAN_eV": -1.48, "final-state_part_in_r²SCAN_eV": -1.8}], "in_r²SCAN": {"bader_charge_without_and_with_the_hole_e": [-0.52, -0.28], "species'_gain_of_bader_electrons_with_the_hole": 0.09, "range_of_the_like_atoms'_initial-state_shifts_from_this_one_eV": [0.0, 0.25], "correction_for_the_hole's_images_already_included_eV": 2.23}}, {"line": "C 1s", "atom": "C2", "which_is": "C in C10H10LaO3, bonded to H, 2 C and La", "atoms_like_it_with_itself": 1, "bond_lengths_ang": {"H": [1.09], "C": [1.42, 1.51], "La": [2.68]}, "height_over_the_clean_face's_outermost_heavy_atom_ang": 2.6, "binding_energy_eV": {"r²SCAN": 288.5, "HSE06": 288.52, "PBEsol": 288.64}, "shifts": [{"from": "free LaCp3's C bonded to H, 2 C and La", "eV": {"r²SCAN": -1.12, "HSE06": -1.15, "PBEsol": -1.09}, "initial-state_part_in_r²SCAN_eV": -0.42, "final-state_part_in_r²SCAN_eV": -0.7}], "in_r²SCAN": {"bader_charge_without_and_with_the_hole_e": [-0.2, -1.22], "species'_gain_of_bader_electrons_with_the_hole": 0.12, "correction_for_the_hole's_images_already_included_eV": 2.25}}, {"line": "C 1s", "atom": "C3", "which_is": "C in C10H10LaO3, bonded to H, 2 C and La", "atoms_like_it_with_itself": 5, "bond_lengths_ang": {"H": [1.08], "C": [1.41, 1.42], "La": [2.83]}, "height_over_the_clean_face's_outermost_heavy_atom_ang": 2.2, "binding_energy_eV": {"r²SCAN": 289.25, "HSE06": 289.33, "PBEsol": 289.33}, "shifts": [{"from": "free LaCp3's C bonded to H, 2 C and La", "eV": {"r²SCAN": -0.37, "HSE06": -0.34, "PBEsol": -0.4}, "initial-state_part_in_r²SCAN_eV": 0.15, "final-state_part_in_r²SCAN_eV": -0.52}], "in_r²SCAN": {"bader_charge_without_and_with_the_hole_e": [-0.1, -1.27], "species'_gain_of_bader_electrons_with_the_hole": 0.1, "range_of_the_like_atoms'_initial-state_shifts_from_this_one_eV": [-0.05, 0.06], "correction_for_the_hole's_images_already_included_eV": 2.24}}, {"line": "O 1s", "atom": "O4", "which_is": "O in C10H10LaO3, bonded to 2 O", "atoms_like_it_with_itself": 1, "bond_lengths_ang": {"O": [1.43, 1.46]}, "height_over_the_clean_face's_outermost_heavy_atom_ang": 2.9, "doubt": "Its energy was slow to settle, probably as electrons drifted into a level that the hole pulls down. So every functional's value may include some or all of that transfer, and a measured line may be split, or lie higher. ", "binding_energy_eV": {"r²SCAN": 539.4, "HSE06": 539.68, "PBEsol": 539.36}, "shifts": [{"from": "the substrate's own line", "eV": {"r²SCAN": 1.43, "HSE06": 1.73, "PBEsol": 1.42}, "initial-state_part_in_r²SCAN_eV": 2.29, "final-state_part_in_r²SCAN_eV": -0.86}, {"from": "free O3's O bonded to 2 O", "eV": {"r²SCAN": -7.9, "HSE06": -7.84, "PBEsol": -7.89}, "initial-state_part_in_r²SCAN_eV": -5.31, "final-state_part_in_r²SCAN_eV": -2.59}], "in_r²SCAN": {"bader_charge_without_and_with_the_hole_e": [-0.06, 0.01], "species'_gain_of_bader_electrons_with_the_hole": 0.11, "correction_for_the_hole's_images_already_included_eV": 2.23}}, {"line": "C 1s", "atom": "C5", "which_is": "C in C10H10LaO3, bonded to H, O and 2 C", "atoms_like_it_with_itself": 2, "bond_lengths_ang": {"H": [1.09], "O": [1.45], "C": [1.49, 1.57]}, "height_over_the_clean_face's_outermost_heavy_atom_ang": 1.3, "doubt": "Its energy was slow to settle, probably as electrons drifted into a level that the hole pulls down. So every functional's value may include some or all of that transfer, and a measured line may be split, or lie higher. ", "binding_energy_eV": {"r²SCAN": 291.31, "HSE06": 291.45, "PBEsol": 291.33}, "shifts": [{"from": "free LaCp3's C bonded to H, 2 C and La", "eV": {"r²SCAN": 1.69, "HSE06": 1.78, "PBEsol": 1.6}, "initial-state_part_in_r²SCAN_eV": 1.9, "final-state_part_in_r²SCAN_eV": -0.21}], "in_r²SCAN": {"bader_charge_without_and_with_the_hole_e": [0.41, -0.61], "species'_gain_of_bader_electrons_with_the_hole": 0.09, "correction_for_the_hole's_images_already_included_eV": 2.2}}, {"line": "C 1s", "atom": "C6", "which_is": "C in C10H10LaO3, bonded to H and 2 C", "atoms_like_it_with_itself": 1, "bond_lengths_ang": {"H": [1.08], "C": [1.38, 1.49]}, "height_over_the_clean_face's_outermost_heavy_atom_ang": 2.0, "doubt": "Its energy was slow to settle, probably as electrons drifted into a level that the hole pulls down. So every functional's value may include some or all of that transfer, and a measured line may be split, or lie higher. ", "binding_energy_eV": {"r²SCAN": 288.62, "HSE06": 288.64, "PBEsol": 288.73}, "shifts": [{"from": "free LaCp3's C bonded to H, 2 C and La", "eV": {"r²SCAN": -1.01, "HSE06": -1.03, "PBEsol": -1.0}, "initial-state_part_in_r²SCAN_eV": -0.28, "final-state_part_in_r²SCAN_eV": -0.73}], "in_r²SCAN": {"bader_charge_without_and_with_the_hole_e": [-0.23, -1.25], "species'_gain_of_bader_electrons_with_the_hole": 0.14, "correction_for_the_hole's_images_already_included_eV": 2.23}}, {"line": "C 1s", "atom": "C7", "which_is": "C in C10H10LaO3, bonded to H and 2 C", "atoms_like_it_with_itself": 1, "bond_lengths_ang": {"H": [1.09], "C": [1.38, 1.42]}, "height_over_the_clean_face's_outermost_heavy_atom_ang": 2.8, "doubt": "Its energy was slow to settle, probably as electrons drifted into a level that the hole pulls down. So every functional's value may include some or all of that transfer, and a measured line may be split, or lie higher. ", "binding_energy_eV": {"r²SCAN": 289.9, "HSE06": 290.08, "PBEsol": 289.89}, "shifts": [{"from": "free LaCp3's C bonded to H, 2 C and La", "eV": {"r²SCAN": 0.28, "HSE06": 0.4, "PBEsol": 0.16}, "initial-state_part_in_r²SCAN_eV": 0.75, "final-state_part_in_r²SCAN_eV": -0.47}], "in_r²SCAN": {"bader_charge_without_and_with_the_hole_e": [-0.09, -1.2], "species'_gain_of_bader_electrons_with_the_hole": 0.13, "correction_for_the_hole's_images_already_included_eV": 2.26}}, {"line": "O 1s", "atom": "O8", "which_is": "surface O bonded to H and Si, and to La of the species", "atoms_like_it_with_itself": 1, "bond_lengths_ang": {"H": [1.02], "Si": [1.64], "species La": [2.64]}, "height_over_the_clean_face's_outermost_heavy_atom_ang": -0.2, "binding_energy_eV": {"r²SCAN": 537.94, "HSE06": 537.93, "PBEsol": 537.89}, "shifts": [{"from": "the substrate's own line", "eV": {"r²SCAN": -0.03, "HSE06": -0.02, "PBEsol": -0.05}, "initial-state_part_in_r²SCAN_eV": 0.37, "final-state_part_in_r²SCAN_eV": -0.4}], "in_r²SCAN": {"bader_charge_without_and_with_the_hole_e": [-1.5, -0.89], "correction_for_the_hole's_images_already_included_eV": 2.1}}, {"line": "O 1s", "atom": "O9", "which_is": "surface O bonded to H and Si, and to La of the species", "atoms_like_it_with_itself": 1, "bond_lengths_ang": {"H": [0.97], "Si": [1.64], "species La": [2.78]}, "height_over_the_clean_face's_outermost_heavy_atom_ang": 0.0, "binding_energy_eV": {"r²SCAN": 539.12, "HSE06": 539.14, "PBEsol": 539.02}, "shifts": [{"from": "the substrate's own line", "eV": {"r²SCAN": 1.15, "HSE06": 1.19, "PBEsol": 1.08}, "initial-state_part_in_r²SCAN_eV": 0.87, "final-state_part_in_r²SCAN_eV": 0.28}], "in_r²SCAN": {"bader_charge_without_and_with_the_hole_e": [-1.49, -0.91], "correction_for_the_hole's_images_already_included_eV": 2.07}}, {"line": "O 1s", "atom": "O10", "which_is": "surface O bonded to 2 Si, and to La of the species", "atoms_like_it_with_itself": 1, "bond_lengths_ang": {"Si": [1.63, 1.65], "species La": [2.89]}, "height_over_the_clean_face's_outermost_heavy_atom_ang": -1.7, "binding_energy_eV": {"r²SCAN": 538.43, "HSE06": 538.42, "PBEsol": 538.37}, "shifts": [{"from": "the substrate's own line", "eV": {"r²SCAN": 0.45, "HSE06": 0.47, "PBEsol": 0.43}, "initial-state_part_in_r²SCAN_eV": 0.68, "final-state_part_in_r²SCAN_eV": -0.23}], "in_r²SCAN": {"bader_charge_without_and_with_the_hole_e": [-1.63, -0.92], "correction_for_the_hole's_images_already_included_eV": 2.02}}, {"line": "O 1s", "atom": "O11", "which_is": "surface O bonded to Si, and to La of the species", "atoms_like_it_with_itself": 1, "bond_lengths_ang": {"Si": [1.58], "species La": [2.23]}, "height_over_the_clean_face's_outermost_heavy_atom_ang": 0.0, "binding_energy_eV": {"r²SCAN": 535.68, "HSE06": 535.62, "PBEsol": 535.79}, "shifts": [{"from": "the substrate's own line", "eV": {"r²SCAN": -2.29, "HSE06": -2.33, "PBEsol": -2.15}, "initial-state_part_in_r²SCAN_eV": -1.56, "final-state_part_in_r²SCAN_eV": -0.73}], "in_r²SCAN": {"bader_charge_without_and_with_the_hole_e": [-1.5, -0.85], "correction_for_the_hole's_images_already_included_eV": 2.1}}], "agreement_of_the_functionals": {"shifts_whose_sign_they_agree_on": 12, "shifts_whose_sign_they_disagree_on": 0, "other_shifts_within_0.1_eV_of_zero_in_one_or_more": 1, "their_mean_span": "0.12 eV, or 7% of the shifts' mean size"}, "clean_face's_top_atoms'_binding_energies_in_r²SCAN_eV": ["O bonded to H and Si, 0.3 Å deep: 538.52", "O bonded to 2 Si, 1.3 Å deep: 538.13", "O bonded to 2 Si, 1.9 Å deep: 538.04", "O bonded to 2 Si, 2.9 Å deep: 537.98"], "structure": {"about": "In Å, with z along the outward normal. The atoms with lines are numbered, and the rest of the species and the slab's nearest atoms follow.", "cell_ang": [[12.857, 0.0, 0.0], [-2.052, 12.692, 0.0], [0.0, 0.0, 23.0]], "atoms": ["O1 0.00 0.00 0.00", "C2 3.03 1.30 0.73", "C3 7.60 2.57 0.41", "O4 0.03 1.00 1.02", "C5 1.36 0.00 -0.51", "C6 2.35 -0.88 0.19", "C7 3.14 -0.09 1.00", "O8 3.89 -0.08 -2.04", "O9 7.15 0.27 -1.81", "O10 6.14 1.85 -3.52", "O11 3.81 3.33 -1.88", "La 5.14 1.90 -0.81", "C 1.86 1.46 -0.21", "H 2.23 -1.95 0.28", "H 1.21 -0.21 -1.56", "H 2.05 2.04 -1.11", "H 3.19 2.04 1.50", "H 3.83 -0.50 1.73", "C 5.82 3.82 1.13", "C 6.65 2.71 1.44", "C 7.35 3.59 -0.55", "C 6.26 4.37 -0.09", "H 5.01 4.19 1.74", "H 6.59 2.09 2.33", "H 8.38 1.83 0.35", "H 7.89 3.73 -1.47", "H 5.81 5.20 -0.60", "O 0.68 2.10 0.34", "H 7.30 -0.68 -1.73", "H 3.43 -0.58 -1.27", "Si 3.82 4.20 -3.20", "Si 7.49 0.96 -3.27", "Si 3.65 -0.64 -3.56", "Si 4.98 1.90 -4.70", "H -0.01 2.77 -1.28", "H 8.94 5.87 -1.35", "O -0.41 -1.19 -3.15", "O 0.75 1.16 -3.65", "O 2.11 -1.03 -3.85", "Si 0.64 -0.39 -4.09", "O 8.76 1.94 -3.17", "O -0.02 3.26 -2.13", "O 4.14 0.53 -4.57", "O 4.08 3.20 -4.48", "O 5.02 5.30 -3.15", "O 5.70 2.01 -6.13", "O 4.52 -1.97 -3.79", "O 7.66 -0.17 -4.39", "O 2.45 4.99 -3.54", "O 7.53 5.29 -3.97", "O 9.88 4.29 -3.65", "O 9.17 6.39 -2.13"]}, "run_times": ["the ground state of a slab in VASP, in PBEsol and then r²SCAN and then HSE06, with its answer to a field (135 atoms): 1,875 s on 16 vCPUs (AMD EPYC).", "a core hole of a slab in VASP, in PBEsol and then r²SCAN and then HSE06, 11 runs (135 atoms): 1,062 to 1,760 s each on 16 vCPUs (AMD EPYC, Intel Xeon)."]}